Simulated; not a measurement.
{"step": "Al(C2H5)2(EtCp)* → Al(C2H5)2* + (EtCp)*", "abbreviations": {"EtCp": "ethylcyclopentadienyl, C7H9"}, "face": "RuAl(110)", "about": "Part of a network of reactions for the thermal atomic layer deposition of RuAl on itself. The slab was cut from the crystal at rev-vdW-DF2's lattice (a = 2.993 Å), and is 6.3 Å thick, with its lowest 50% of atoms held and Al and Ru outermost. In rev-vdW-DF2 its surface energy is 42% above that of the lowest face that was tried, (100), at chemical potentials midway between those of the film's equilibria with its two neighbouring solids. In rev-vdW-DF2's tests of this slab with Cl, CO and an adatom, a finer k-mesh than the energies' moved an energy of adsorption by up to 0.007 eV (0.4%), a wider cell (where the site was the same) by 0.01 eV (0.6%), and more held layers by 0.05 eV (2.7%), where the percentages are of those energies' mean size. The clean slab has no moment in rev-vdW-DF2, but r²SCAN+rVV10 has a magnetic state that is 1 meV an atom lower, which isn't used.", "method": "Plane-wave PAW DFT in our DFT code. rev-vdW-DF2 made the structures and vibrations, from starts that learned potentials proposed, and r²SCAN+rVV10, optB88-vdW and RPBE are single points on those structures. optB88-vdW is close kin to rev-vdW-DF2, so their agreement shows little, and RPBE has no dispersion, so it binds large fragments too weakly. A star marks what is adsorbed. Each fragment is alone in its cell on a clean face, where a film that grows is crowded and rough. Energies are electronic, with no zero-point energy unless they say so. The slab is Al56Ru56, with its lowest 56 atoms held, in a cell of 1.77 nm² by 25 Å, with a dipole correction. Its k-mesh is 2×2 shifted for structures and 3×3 shifted for energies, which are extrapolated from a Gaussian smearing of 0.2 eV. Each energy had a search for lower electronic states. rev-vdW-DF2's also tested for a magnet, and the other methods have spin only where it found one. Wavenumbers are with the slab held still, so by the reduced mass the stretch of a bond to one of its atoms is too low, by up to about half where that atom is much the lighter. Reactants and products are each at their lowest found, and apart, from runs that aren't among those timed here. Free molecules and solids were relaxed in rev-vdW-DF2 too, in cells and meshes of their own, and each method has one cutoff for them and the slab. Atoms count as bonded within 1.22 times the sum of their covalent radii plus 0.1 Å, and hollows of different stacking aren't told apart.", "search": "The learned potential PET-MAD began 32 scans, and refined the lowest, which it also tried at 24 other places. Another learned potential climbed from 32 copies of the lowest tops. DFT tried 3 of the lowest paths, and a lower one may exist. Moves between sites and conformers are taken to be faster than the step. One calculator jumped between all these structures, which is the likely cause of any warning on its trajectory's energy.", "known_errors": ["Against 15 barriers of small molecules on Ru, Rh, Ir and NiAl, derived from measurements (three are those of functionals that match molecular beams, one of them RPBE), the mean absolute error was 0.41 eV (46% of the mean size) in rev-vdW-DF2, 0.50 (55%) in r²SCAN+rVV10, 0.35 (39%) in optB88-vdW and 0.16 (18%) in RPBE. On average rev-vdW-DF2 put the 7 from the gas 0.56 eV (77%) too low, the 5 splittings on the surface 0.29 eV (31%) too low and the 3 recombinations 0.28 eV (22%) too high. In rev-vdW-DF2, 29 differences between them of over 0.2 eV (0.87 on average) were 58% off, and 86% had the right sign. So rev-vdW-DF2 missed our pass mark (0.2 eV and 25%, with differences under 50% off and 85% right in sign). RPBE met it. Trends between faces are barely tested. No measured case had a halogen, a precursor or a large ligand, or was on Mo or a silicide.", "In all 26 whole reactions that were checked against tabulated enthalpies (of metal halides, carbonyls and RuO₄), all four methods put the way from the gaseous precursor to the film too far uphill, by a mean 1.6 to 1.9 eV a molecule (47% to 57% of the mean size). Their spread doesn't show this error, and how it's shared among the steps is unknown.", "A random 162 steps were searched again on PET-MAD alone, about three times as hard and from another seed. In rev-vdW-DF2 its top was over 0.1 eV lower (about 14% of a typical barrier) in 24, and that much higher in 11. Only 10 of the lower ones were converged saddles that lead to the products, and those were at most 0.5 eV lower.", "As a test of the program alone, VASP made r²SCAN+rVV10 single points on the same structures for 1099 steps of smaller fragments without spin. Its barriers differed from our DFT code's by a mean 0.004 eV (0.6% of their mean size), and by at most 0.03."], "outcome": "The top is a saddle that was converged on DFT's forces, with a negative curvature along its mode. DFT relaxations from its two sides gave the structures before and after it. Those could stop at 0.05 eV/Å, so either may be a shelf and no true minimum.", "top_above_the_reactants_eV": {"rev-vdW-DF2": 0.16, "r²SCAN+rVV10": 0.24, "optB88-vdW": 0.17, "RPBE": 0.04, "range": "0.20 eV, 131% of their mean size (0.08 eV without RPBE)"}, "top_above_the_free_molecule_eV": {"rev-vdW-DF2": -3.14, "r²SCAN+rVV10": -3.48, "optB88-vdW": -2.9, "RPBE": -0.54, "range": "2.94 eV, 117% of their mean size (0.58 eV without RPBE)", "signs": "agree"}, "reaction_energy_eV": {"rev-vdW-DF2": -0.31, "r²SCAN+rVV10": -0.37, "optB88-vdW": -0.29, "RPBE": -0.75, "range": "0.46 eV, 107% of their mean size (0.08 eV without RPBE)", "signs": "agree"}, "rates": {"about": "By transition-state theory, at kT/h over the highest in free energy of the top and the two sides, with no tunnelling, diffusion or count of equivalent paths. Where two fragments meet, a constant is per site, and is to be multiplied by both coverages. The adsorbate's atoms vibrate harmonically on a rigid slab, with imaginary modes and those under 50 cm⁻¹ raised to that, which understates the entropy of what is loosely bound.", "°C": [200, 300, 400], "forward": {"rev-vdW-DF2_zero_point_change_to_the_top_eV": 0.0, "rev-vdW-DF2_prefactor_over_the_top_at_300_°C_per_s": "6.9e+13", "log10_rate_constant_per_s": {"rev-vdW-DF2": [12.1, 12.4, 12.7], "r²SCAN+rVV10": [11.2, 11.8, 12.1], "optB88-vdW": [12.0, 12.4, 12.6], "RPBE": [13.0, 13.1, 13.1], "range": [1.8, 1.3, 1.0], "range_without_RPBE": [0.9, 0.6, 0.6]}}, "backward": {"rev-vdW-DF2_zero_point_change_to_the_top_eV": -0.05, "rev-vdW-DF2_prefactor_over_the_top_at_300_°C_per_s": "1.9e+12", "log10_rate_constant_per_s": {"rev-vdW-DF2": [7.8, 8.6, 9.1], "r²SCAN+rVV10": [6.4, 7.4, 8.1], "optB88-vdW": [7.9, 8.7, 9.3], "RPBE": [4.0, 5.3, 6.3], "range": [3.9, 3.4, 3.0], "range_without_RPBE": [1.5, 1.3, 1.2]}}, "from_the_gas": {"about": "Of an ideal gas that is trapped at every collision, and then either leaves or takes this step, on 15 sites a nm².", "collisions_per_site_and_s_at_10_Pa": [6000.0, 5500.0, 5100.0], "log10_chance_per_collision": {"rev-vdW-DF2": [0.0, 0.0, 0.0], "r²SCAN+rVV10": [0.0, 0.0, 0.0], "optB88-vdW": [0.0, 0.0, 0.0], "RPBE": [-1.8, -3.0, -3.7], "range": [1.8, 3.0, 3.7], "range_without_RPBE": [0.0, 0.0, 0.0]}}}, "in_rev-vdW-DF2": {"apart": {"Al(C2H5)2(EtCp)*": "Al to 1 Al and 2 Ru; C to 1 Ru (×5)", "Al(C2H5)2*": "Al to 2 Al and 2 Ru; C to 1 Ru", "(EtCp)*": "C to 1 Ru (×3); C to 1 Al and 1 Ru (×2)"}, "along_the_path": {"before": {"eV_against_the_top_on_the_structures_mesh": -0.17, "parting_Al1–C30_Å": 2.17, "bonded": "Al to 2 Al and 2 Ru; C to 1 Ru (×5); H to 1 Ru; C to 1 Al"}, "top": {"eV_against_the_top_on_the_structures_mesh": 0.0, "parting_Al1–C30_Å": 2.77, "bonded": "Al to 2 Al and 2 Ru; C to 1 Ru (×5); H to 1 Ru; C to 1 Al"}, "after": {"eV_against_the_top_on_the_structures_mesh": -0.43, "parting_Al1–C30_Å": 3.43, "bonded": "Al to 2 Al and 2 Ru; C to 1 Ru (×3); H to 1 Ru; C to 1 Al and 1 Ru (×3)"}}, "at_the_top": {"bonds_to_the_slab_Å": {"Al1–Ru(s)": [2.42, 2.48], "Al1–Al(s)": [2.74, 2.89], "C2–Ru(s)": [2.24], "H7–Ru(s)": [1.94], "C23–Ru(s)": [2.25], "C24–Ru(s)": [2.27], "C26–Ru(s)": [2.26], "C28–Ru(s)": [2.24], "C30–Al(s)": [2.29]}, "own_bonds_Å": {"Al1–C2": 2.5, "C2–C5": 1.53, "C5–H7": 1.15, "Al1–C9": 1.98, "C9–C12": 1.54, "C16–C20": 1.52, "C20–C23": 1.52, "C23–C24": 1.44, "C24–C26": 1.49, "C26–C28": 1.44, "C23–C30": 1.49, "C28–C30": 1.49}, "bader_charge_e": -0.07, "bader_charges_e": {"Al1": 1.86, "C2": -0.27, "C5": -0.0, "C9": -0.65, "C12": 0.03, "C16": 0.03, "C20": 0.06, "C23": -0.09, "C24": -0.2, "C26": -0.18, "C28": -0.13, "C30": -0.42}, "work_function_eV": {"clean": 4.91, "with_it": 4.2}, "d_band_centre_of_the_bonded_atoms_when_clean_eV": -0.83, "largest_move_of_a_slab_atom_Å": 0.25, "wavenumbers_cm-1": "125i 51 55 72 81 95 101 108 138 154 159 183 183 198 215 225 231 241 287 292 315 320 353 409 435 499 548 570 592 615 623 706 733 747 758 797 861 870 896 905 930 937 943 948 963 968 970 1002 1028 1038 1094 1158 1161 1175 1208 1213 1232 1238 1265 1294 1307 1311 1327 1359 1361 1373 1380 1387 1397 1418 1423 1437 1452 1503 2436 2666 2837 2869 2890 2903 2905 2912 2919 2925 2955 2970 2971 2976 2996 3019 3056 3070 3090", "structure_Å": "Al1 0.00 0.00 1.90; C2 2.03 1.39 2.34; H3 2.43 0.46 2.78; H4 1.19 1.69 2.99; C5 3.09 2.48 2.56; H6 2.68 3.50 2.47; H7 4.03 2.38 1.92; H8 3.55 2.41 3.57; C9 -0.11 -0.71 3.75; H10 0.15 0.06 4.50; H11 -1.17 -0.98 3.93; C12 0.78 -1.95 3.91; H13 1.85 -1.72 3.75; H14 0.70 -2.39 4.92; H15 0.52 -2.74 3.19; C16 -5.28 1.42 3.07; H17 -5.69 2.43 3.20; H18 -5.67 1.03 2.09; H19 -5.71 0.77 3.84; C20 -3.76 1.38 3.12; H21 -3.41 0.36 2.88; H22 -3.44 1.57 4.16; C23 -3.00 2.37 2.26; C24 -3.34 3.76 2.10; H25 -4.27 4.18 2.50; C26 -2.09 4.58 2.10; H27 -2.07 5.58 2.54; C28 -0.98 3.67 2.19; H29 -0.04 3.94 2.68; C30 -1.51 2.29 2.26; H31 -1.09 1.65 3.06; Al(s) -0.99 1.80 0.09; Al(s) 1.41 -1.61 -0.04; Ru(s) -1.10 -0.86 -0.08; Ru(s) 1.52 0.98 0.20; Ru(s) 3.85 2.69 0.01; Ru(s) -3.49 2.72 0.09; Ru(s) -1.03 4.47 0.10"}}, "notes": ["Whatever has over nine atoms other than H is in a wider cell than the rest. Each energy is taken against its own cell's clean slab.", "No barrier was sought between the gas and its adsorbed state."], "doubts": ["Some of these results are doubtful; see the notes after them."], "notes_on_the_results": {"doubts": ["Al(C2H5)2(EtCp)* has a ring that lies on the slab, and holds its Al by only one carbon, so it's well on the way to splitting."]}, "run_times": ["a search for a fragment's poses with the learned potential PET-MAD (143 atoms): 2,176 s on 16 vCPUs (Intel Xeon).", "a search for a step's saddles with the learned potential PET-MAD (143 atoms): 1,673 s on 16 vCPUs (AMD EPYC).", "rev-vdW-DF2 search for a saddle and its ends in our DFT code, with the learned potential PET-MAD choosing the steps (143 atoms): 1,925 s on 16 vCPUs (AMD EPYC).", "rev-vdW-DF2 relaxation of a slab in our DFT code (112 atoms): 59 s on 16 vCPUs (Intel Xeon).", "rev-vdW-DF2 single point on a slab in our DFT code, with a search for lower electronic states, 3 runs (112 to 143 atoms): 43 to 1,091 s each on 16 vCPUs (AMD EPYC, Intel Xeon).", "r²SCAN+rVV10 single point on a slab in our DFT code, with a search for lower electronic states, 2 runs (112 to 143 atoms): 177 to 787 s each on 16 vCPUs (AMD EPYC, Intel Xeon).", "optB88-vdW single point on a slab in our DFT code, with a search for lower electronic states, 2 runs (112 to 143 atoms): 88 to 302 s each on 16 vCPUs (AMD EPYC, Intel Xeon).", "RPBE single point on a slab in our DFT code, with a search for lower electronic states, 2 runs (112 to 143 atoms): 69 to 192 s each on 16 vCPUs (AMD EPYC, Intel Xeon).", "searches for saddles and their ends with a learned potential, and not DFT (143 atoms): 44 s on one shared H100.", "rev-vdW-DF2 force constants of an adsorbate by finite differences in our DFT code, 6 runs (143 atoms): 782 to 3,065 s each on 16 vCPUs (AMD EPYC, Intel Xeon)."]}